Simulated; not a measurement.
{"formula": "Rb2Pd3Se4", "space_group": "Fddd", "property": "point defect", "of": {"defect": "Sr on Rb's site"}, "method": {"name": "HSE06 supercell at one k-point, with the atoms held where r²SCAN+rVV10 left them after a search in PBEsol, and corrected for its size", "program": "VASP 6.6.1, with our DFT code for the band gap and the permittivities, and pydefect 0.10.1 for the correction"}, "notes": ["Charges from +1 to −1 were calculated, in a supercell of 54 atoms whose images lie 11.0 Å apart. There, at one mean-value k-point, away from Γ, VASP relaxed eleven defect structures with PBEsol, and then, with r²SCAN+rVV10, the best at each charge that the defect held. A relaxation stops, often at its first step in the second functional, once it is predicted to gain under 4 meV more in the first or 8 meV in the second, and that gain is counted. One that runs out of steps may have up to 50 meV left. The size correction (after Kumagai and Oba) uses a static permittivity of 8.7 to 10.7 by axis.", "Only the nearest neighbours are listed, so longer bonds may be left out.", "A shallow level's depth isn't the hybrid's own, since the model takes its mass and permittivity from the study in r²SCAN."], "caution": "Some of these results are doubtful; see the notes after them.", "values": {"host_band_gap_eV": 1.63, "stable_charges": [1, 0], "further_charges_may_be_stable": true, "transition_levels": [{"charges": "+1/0", "above_valence_band_eV": 1.52, "below_conduction_band_eV": 0.11, "kind": "shallow donor"}]}, "structure": {"origin_choice": 2, "cell": {"a": 6.36, "b": 11.051, "c": 26.861}, "sites": [["Rb", "16g", 0.125, 0.125, 0.5502], ["Pd", "8a", 0.125, 0.125, 0.125], ["Pd", "16g", 0.125, 0.125, 0.3746], ["Se", "32h", 0.1217, 0.2914, 0.0637]], "relaxed_in": "r²SCAN+rVV10", "starting_structure": "a calculated one from the Materials Project"}, "ground_state": {"method": "r²SCAN+rVV10", "program": "our DFT code", "energy_above_hull_meV_per_atom": 0, "magnetic_order": "none"}, "notes_on_the_results": {"notes": ["VASP then ran HSE06 on two of the defect's structures and on the perfect cell, with the atoms held. Those are the states that were stable in r²SCAN or might become so, and the hybrid hasn't tested any other charge. The valence-band top is the perfect cell's highest level, moved by r²SCAN's step from its k-point to the true top, and the gap of 1.6 eV is HSE06's by our DFT code.", "As the Fermi level rises through the gap, the defect's charge goes from +1 to 0. (+1/0) is shallow: no deeper state of its electron was found, and a hydrogen-like model with a calculated band mass of 0.79 free-electron masses binds it by roughly 0.11 eV. No negative state was found to be stable in the gap (but no starting structure put a second electron into the first one's distortion).", "Counting from the valence-band top, the study from r²SCAN+rVV10's energies, in the same gap, has (+1/0) at 1.35 eV. That study's energy at a charge of 0 isn't plain r²SCAN's, whose self-interaction tends to spread a carrier. The trapped electron's energy is taken from its orbital, as calculated in the same structure without that carrier. Not all of that study's levels are settled.", "At a charge of +1, it has 8 Se at 3.26 to 3.96 Å, 6 Pd at 3.48 to 3.90 Å and 3 Rb at 4.16 to 4.29 Å, where Rb had 8 Se at 3.56 to 3.71 Å, 6 Pd at 3.77 Å and 3 Rb at 4.02 to 4.17 Å, and lies 0.3 Å off the site.", "This method can miss carriers that trap themselves on low-spin Co in its oxides, so it may miss one on Pd here, and a shallow level may in truth be deep. At a charge of −1 the extra electrons spread widely from each of the search's usual starting structures that settled in PBEsol, whose conduction band lies too low. So four distorted starting structures were relaxed again at a k-point where that band lies 0.23 eV higher. None gave a settled structure with those electrons localised in the gap. A DX centre isn't ruled out.", "The remaining notes are on the crystal's structure and ground state.", "At its size, the gap in r²SCAN+rVV10 is typically 20 to 40% too narrow, by our tests, and can be under half the real one."], "on_the_method": {"known_error": "Twenty donors' levels were 0.13 eV from measured ones on average, but the eight deeper than 0.1 eV were 0.3 off and the worst 1.2."}}, "run_times": {"this_property": ["Our DFT code, r²SCAN single point, 2 runs (18 atoms): 17 s (20 k-points) and 32 s (96 k-points) on 4 vCPUs (AMD EPYC).", "Our DFT code, r²SCAN single point with band energies, 3 runs (18 atoms, 20 k-points): from 12 s (bands at 34 k-points) to 15 s (bands at 43 k-points) on 16 vCPUs (AMD EPYC), summing to 40 s.", "Our DFT code, HSE06 single point with band energies (18 atoms, 50 k-points, bands at 4 k-points): 5.9 min on 32 vCPUs (AMD EPYC).", "Our DFT code, r²SCAN single point with band energies (18 atoms, 75 k-points, bands at 4 k-points): 14 s on 4 vCPUs (AMD EPYC).", "Our DFT code, r²SCAN DFPT Γ-point phonons, permittivity and Born charges with their ground state (18 atoms, 75 k-points, further k-points of its own for the field's response): 2.0 min on 16 vCPUs (AMD EPYC).", "pydefect, finite-size charge corrections, 14 runs: 1 to 3 s each on 4 vCPUs (AMD EPYC), summing to 28 s.", "Its runs, timed or not, include those on the perfect crystal, and the semilocal search for the defect's structures."]}}